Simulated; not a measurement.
{"formula": "CuInTeO6", "space_group": "P4_2nm", "property": "magnetic ordering temperature, exchange couplings and magnons", "method": {"name": "r²SCAN linear response, with a classical Monte Carlo", "program": "The DFT code and UppASD 6.0.2", "known_error": "On insulators it came within a fifth of the measured ordering temperature for 10 of 16 in our first test, but within a quarter for only 3 of 11 in a second, where it gave 0.5 to 5 times the measured one."}, "notes": ["These values belong to the calculated collinear order, which may well not be the real one, and another order would have others.", "The spins are turned slightly, with all the electrons free to relax, and the energy is mapped on E = −Σ J e·e over pairs of unit vectors, so a positive J favours parallel spins.", "The response is on a k-mesh of 72 points, with 372 empty bands and a smearing of 0.05 eV.", "The model leaves out anisotropy, which can hold a collinear order against a small gain.", "The Curie–Weiss temperature is much rougher than an ordering temperature, and can have the wrong sign where couplings compete.", "A coupling's neighbours are the number of such pairs that an atom of its first site has, on average.", "With the same couplings, quantum spins S would have mean-field and Curie–Weiss temperatures (S + 1)/S times as large as these classical ones.", "On Cu, r²SCAN's magnons are probably too high, as Sr₂CuO₂Cl₂'s are by over half.", "An element's sites are numbered as they come in the structure.", "The values leave out spin–orbit coupling.", "The remaining notes are on the crystal's structure and ground state.", "r²SCAN can choose the wrong magnetic order, or give one to a crystal that really has none."], "caution": "Some of these results are doubtful; see the notes after them.", "values": {"neel_temperature_K": null, "mean_field_temperature_K": null, "curie_weiss_temperature_K": -49, "model_keeps_the_order": false, "magnon_bandwidth_meV": null, "mean_spins_with_what_they_induce_μB": {"Cu": 1.92}, "chief_couplings": [{"pair": "Cu–Cu", "distance_Å": 4.68, "neighbours": 4, "spins": "half opposed", "J_meV": 0.8}, {"pair": "Cu–Cu", "distance_Å": 5.72, "neighbours": 4, "spins": "half opposed", "J_meV": 2.7}, {"pair": "Cu–Cu", "distance_Å": 5.72, "neighbours": 4, "spins": "half opposed", "J_meV": 1.6}, {"pair": "Cu–Cu", "distance_Å": 6.62, "neighbours": 2, "spins": "opposed", "J_meV": -16.4}, {"pair": "Cu–Cu", "distance_Å": 6.62, "neighbours": 2, "spins": "opposed", "J_meV": 0.3}]}, "structure": {"cell": {"a": 4.68, "c": 9.326}, "sites": [["Cu", "2a", 0, 0, 0], ["In", "2a", 0, 0, 0.3312], ["Te", "2a", 0, 0, 0.6653], ["O", "4c", 0.1809, 0.1809, 0.8282], ["O", "4c", 0.1983, 0.1983, 0.5132], ["O", "4c", 0.2072, 0.2072, 0.1583]], "relaxed_in": "r²SCAN", "starting_structure": "a calculated one from the Alexandria database"}, "ground_state": {"method": "r²SCAN", "program": "dft", "energy_above_hull_meV_per_atom": 61, "magnetic_order": "antiferromagnetic"}, "notes_on_the_results": {"notes": ["In this calculation it is an insulator. The moments on O1 (0.14 μB) and O3 (0.12 μB) count as induced, and not as spins.", "All of one atom's couplings add up to: Cu +32.6 meV. In such a sum each counts as positive where it favours this order. The model fades them out between 7 and 14 Å, and each sum is of the faded ones, though the chief couplings are given whole. In the model, parallel spins lie 22 meV per spin above this order, with the structure held.", "Cooled in UppASD, the model ends in a spiral or canted state, 1.00 meV per spin below this order. That gain is 5.8% of the cooled state's energy. In that state the Cu–Cu pairs at 5.72 Å that are opposed in this order have a mean cosine of +0.13, and the Cu–Cu pairs at 6.62 Å that are opposed in this order have a mean cosine of 0.00.", "In a classical Monte Carlo (UppASD) the cooled state orders at 22 K, against 132 K in mean field. Since that state isn't the collinear order that was calculated, neither of its temperatures is given as a value. Couplings from small turns may not hold so far from the calculated order, so they suggest only that turning some spins would lower it. In one direction its order has next to no stiffness, since its layers or chains are hardly coupled or since couplings cancel, and a lone layer or chain of such spins never quite orders. So the Monte Carlo's figure is only an estimate: the temperature at which the order spreads across the finite sample that was simulated, or across one of its layers. Whether and where the real crystal orders would depend on its anisotropy and on quantum fluctuations, which are left out.", "The remaining notes are on the crystal's structure and ground state.", "Without a U, the gap in r²SCAN of a compound with moments on an open d shell can be several times too narrow."]}, "run_times": {"this_property": ["r²SCAN single point (36 atoms, 32 k-points, spin-polarised, light settings): 13 s on 16 vCPUs (AMD EPYC).", "r²SCAN single point with exchange couplings (36 atoms, 72 k-points, spin-polarised): 20 min on 16 vCPUs (AMD EPYC).", "UppASD, classical Heisenberg Monte Carlo temperature scan with the model's ground state (4 spins and 196 couplings per cell, supercells of some thousands of spins): 69 s on 16 vCPUs (AMD EPYC).", "Together these used 5.6 vCPU-hours."]}}